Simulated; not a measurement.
{"series": "added H (1/3 for each (1×1) cell), on bare close-packed faces of the class: metal", "what_changes": "the material, and with it the slab's cell and thickness", "about": "These values are gathered from the members' own records, and the series may have further members that aren't given here. A pair of members is compared in the methods that have both. The methods disagree on it if two put it in opposite orders, each by more than any stated margin, and it's otherwise too close to tell if one is within that margin. Signs are counted likewise. A percentage is null where the mean size is within the margin. Agreement between methods doesn't show that they're right.", "quantities": [{"quantity": "the mean energy of 1/2 H₂(g) → H(surface), in eV", "methods_and_checks": [{"for": ["bare Ag(111), at 4.6 per nm²", "bare Al(111), at 4.8 per nm²", "bare Cu(111), at 6.1 per nm²", "bare Ir(111), at 5.2 per nm²", "bare Pd(111), at 5.1 per nm²", "bare Pt(111), at 5.0 per nm²", "bare Rh(111), at 5.4 per nm²", "bare Ru(0001), at 5.3 per nm²"], "about": "r²SCAN+rVV10, on the lowest structures that a search on learned potentials and DFT's relaxations found. A mean or a change counts from the starting surface. RPBE and rev-vdW-DF2 are single points on the r²SCAN+rVV10 structures and lattice, and of those only rev-vdW-DF2 has dispersion. The cell keeps the untreated lattice, so a modified layer can be strained. Energies have no zero-point, thermal or spin–orbit terms, and none is a barrier. Against measurements, r²SCAN+rVV10 overbound atoms on metals by a mean 12% of their bonds (28% for halogens), where RPBE erred by 5%, and its shifts of levels were off by 38%. Both missed our marks."}, {"for": ["bare Co(0001), at 6.3 per nm²", "bare Ni(111), at 6.4 per nm²"], "about": "r²SCAN+rVV10, on the lowest structures that a search on learned potentials and DFT's relaxations found. A mean or a change counts from the starting surface. The cell keeps the untreated lattice, so a modified layer can be strained. Energies have no zero-point, thermal or spin–orbit terms, and none is a barrier. Against measurements, r²SCAN+rVV10 overbound atoms on metals by a mean 12% of their bonds (28% for halogens), where RPBE erred by 5%, and its shifts of levels were off by 38%. Both missed our marks."}], "members": [{"member": "bare Ag(111), at 4.6 per nm²", "note": "The added atoms lie on the surface, and break none of its back bonds.", "r²SCAN+rVV10": 0.07, "RPBE": 0.33, "rev-vdW-DF2": 0.17}, {"member": "bare Al(111), at 4.8 per nm²", "note": "Back bonds broken in the cell: 8. Added atoms that lie beneath a neighbour: 0. Atoms other than H, N, O, S and halogens that lie over 1.2 Å from the starting places that they best match: 1 Al (up to 4.6 Å; 1 lifted by over 1.5 Å, and at most 2.1). New bonds among the surface's own atoms: 2 Al–Al.", "r²SCAN+rVV10": 0.16, "RPBE": 0.26, "rev-vdW-DF2": 0.15}, {"member": "bare Co(0001), at 6.3 per nm²", "note": "The added atoms lie on the surface, and break none of its back bonds.", "r²SCAN+rVV10": -0.63, "RPBE": -0.39, "rev-vdW-DF2": -0.54}, {"member": "bare Cu(111), at 6.1 per nm²", "note": "The added atoms lie on the surface, and break none of its back bonds.", "r²SCAN+rVV10": -0.37, "RPBE": -0.08, "rev-vdW-DF2": -0.21}, {"member": "bare Ir(111), at 5.2 per nm²", "note": "The added atoms lie on the surface, and break none of its back bonds.", "r²SCAN+rVV10": -0.6, "RPBE": -0.35, "rev-vdW-DF2": -0.48}, {"member": "bare Ni(111), at 6.4 per nm²", "note": "The added atoms lie on the surface, and break none of its back bonds. Its own record lists a doubt.", "r²SCAN+rVV10": -0.56, "RPBE": -0.37, "rev-vdW-DF2": -0.54}, {"member": "bare Pd(111), at 5.1 per nm²", "note": "The added atoms lie on the surface, and break none of its back bonds. Its own record lists a doubt.", "r²SCAN+rVV10": -0.63, "RPBE": -0.37, "rev-vdW-DF2": -0.54}, {"member": "bare Pt(111), at 5.0 per nm²", "note": "The added atoms lie on the surface, and break none of its back bonds. Its own record lists a doubt.", "r²SCAN+rVV10": -0.58, "RPBE": -0.39, "rev-vdW-DF2": -0.5}, {"member": "bare Rh(111), at 5.4 per nm²", "note": "The added atoms lie on the surface, and break none of its back bonds. Its own record lists a doubt.", "r²SCAN+rVV10": -0.62, "RPBE": -0.36, "rev-vdW-DF2": -0.52}, {"member": "bare Ru(0001), at 5.3 per nm²", "note": "The added atoms lie on the surface, and break none of its back bonds. Its own record lists a doubt.", "r²SCAN+rVV10": -0.71, "RPBE": -0.45, "rev-vdW-DF2": -0.6}], "agreement": {"margin": 0.03, "RPBE against r²SCAN+rVV10": {"on_each_member's_sign": {"agree": 10, "disagree": 0}, "on_each_pair's_order": {"agree": 29, "disagree": 1, "too_close_to_tell": 15}, "mean_difference": 0.23, "mean_absolute_difference_as_percent_of_the_mean_size": 46.7, "mean_absolute_difference_in_changes_between_members_as_percent_of_their_mean_size": 18.4}, "rev-vdW-DF2 against r²SCAN+rVV10": {"on_each_member's_sign": {"agree": 10, "disagree": 0}, "on_each_pair's_order": {"agree": 31, "disagree": 1, "too_close_to_tell": 13}, "mean_difference": 0.086, "mean_absolute_difference_as_percent_of_the_mean_size": 17.8, "mean_absolute_difference_in_changes_between_members_as_percent_of_their_mean_size": 17.0}}}, {"quantity": "the change of the work function, in eV", "methods_and_checks": [{"for": ["bare Ag(111), at 4.6 per nm²", "bare Cu(111), at 6.1 per nm²", "bare Ir(111), at 5.2 per nm²", "bare Pd(111), at 5.1 per nm²", "bare Pt(111), at 5.0 per nm²", "bare Rh(111), at 5.4 per nm²", "bare Ru(0001), at 5.3 per nm²"], "about": "r²SCAN+rVV10, on the lowest structures that a search on learned potentials and DFT's relaxations found. A mean or a change counts from the starting surface. RPBE and rev-vdW-DF2 are single points on the r²SCAN+rVV10 structures and lattice, and of those only rev-vdW-DF2 has dispersion. The cell keeps the untreated lattice, so a modified layer can be strained. Energies have no zero-point, thermal or spin–orbit terms, and none is a barrier. Against measurements, r²SCAN+rVV10 overbound atoms on metals by a mean 12% of their bonds (28% for halogens), where RPBE erred by 5%, and its shifts of levels were off by 38%. Both missed our marks."}, {"for": ["bare Al(111), at 4.8 per nm²"], "about": "r²SCAN+rVV10, on the lowest structures that a search on learned potentials and DFT's relaxations found. A mean or a change counts from the starting surface. RPBE and rev-vdW-DF2 are single points on the r²SCAN+rVV10 structures and lattice, and of those only rev-vdW-DF2 has dispersion. The cell keeps the untreated lattice, so a modified layer can be strained. Energies have no zero-point, thermal or spin–orbit terms, and none is a barrier. Against measurements, r²SCAN+rVV10 overbound atoms on metals by a mean 12% of their bonds (28% for halogens), where RPBE erred by 5%, and its shifts of levels were off by 38%. Both missed our marks. A rebuilt layer's shift of levels depends on the structure that its search ended in, which all the methods share. In 76 such layers a second search moved it by a mean 22% (0.24 eV) in r²SCAN+rVV10, and by up to 2 eV, with a change of sign. It moved 78 plain overlayers' shifts by a mean 4%, and seven of those by 0.05 to 0.5 eV."}, {"for": ["bare Co(0001), at 6.3 per nm²", "bare Ni(111), at 6.4 per nm²"], "about": "r²SCAN+rVV10, on the lowest structures that a search on learned potentials and DFT's relaxations found. A mean or a change counts from the starting surface. The cell keeps the untreated lattice, so a modified layer can be strained. Energies have no zero-point, thermal or spin–orbit terms, and none is a barrier. Against measurements, r²SCAN+rVV10 overbound atoms on metals by a mean 12% of their bonds (28% for halogens), where RPBE erred by 5%, and its shifts of levels were off by 38%. Both missed our marks."}], "members": [{"member": "bare Ag(111), at 4.6 per nm²", "r²SCAN+rVV10": 0.14, "RPBE": 0.16, "rev-vdW-DF2": 0.12}, {"member": "bare Al(111), at 4.8 per nm²", "r²SCAN+rVV10": 0.18, "RPBE": 0.21, "rev-vdW-DF2": 0.2}, {"member": "bare Co(0001), at 6.3 per nm²", "r²SCAN+rVV10": -0.07, "RPBE": -0.02, "rev-vdW-DF2": -0.03}, {"member": "bare Cu(111), at 6.1 per nm²", "r²SCAN+rVV10": -0.01, "RPBE": 0.0, "rev-vdW-DF2": -0.02}, {"member": "bare Ir(111), at 5.2 per nm²", "r²SCAN+rVV10": -0.07, "RPBE": -0.04, "rev-vdW-DF2": -0.1}, {"member": "bare Ni(111), at 6.4 per nm²", "note": "Its own record lists a doubt.", "r²SCAN+rVV10": 0.12, "RPBE": 0.05, "rev-vdW-DF2": 0.02}, {"member": "bare Pd(111), at 5.1 per nm²", "note": "Its own record lists a doubt.", "r²SCAN+rVV10": 0.14, "RPBE": 0.11, "rev-vdW-DF2": 0.08}, {"member": "bare Pt(111), at 5.0 per nm²", "note": "Its own record lists a doubt.", "r²SCAN+rVV10": -0.23, "RPBE": -0.2, "rev-vdW-DF2": -0.27}, {"member": "bare Rh(111), at 5.4 per nm²", "note": "Its own record lists a doubt.", "r²SCAN+rVV10": 0.1, "RPBE": 0.09, "rev-vdW-DF2": 0.05}, {"member": "bare Ru(0001), at 5.3 per nm²", "note": "Its own record lists a doubt.", "r²SCAN+rVV10": 0.04, "RPBE": 0.05, "rev-vdW-DF2": 0.02}], "agreement": {"margin": 0.03, "RPBE against r²SCAN+rVV10": {"on_each_member's_sign": {"agree": 8, "disagree": 0, "too_close_to_tell": 2}, "on_each_pair's_order": {"agree": 37, "disagree": 0, "too_close_to_tell": 8}, "mean_difference": 0.007, "mean_absolute_difference_as_percent_of_the_mean_size": 26.4, "mean_absolute_difference_in_changes_between_members_as_percent_of_their_mean_size": 26.6}, "rev-vdW-DF2 against r²SCAN+rVV10": {"on_each_member's_sign": {"agree": 6, "disagree": 0, "too_close_to_tell": 4}, "on_each_pair's_order": {"agree": 36, "disagree": 0, "too_close_to_tell": 9}, "mean_difference": -0.027, "mean_absolute_difference_as_percent_of_the_mean_size": 35.5, "mean_absolute_difference_in_changes_between_members_as_percent_of_their_mean_size": 31.4}}}]}